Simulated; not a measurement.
{"formula": "LaAu5Zn", "space_group": "I-4m2", "property": "electric field gradients and quadrupole couplings", "method": {"name": "r²SCAN", "program": "dft", "known_error": "These runs use's own PAW data, which differ from the ground state's."}, "notes": ["The gradients are for atoms at rest. Vzz is the tensor's principal value of largest size. A coupling is the size of eQVzz/h, for the isotope's tabulated quadrupole moment Q (Stone, IAEA, INDC(NDS)-0833, 2021). A site's number counts its element's sites in the structure's order.", "Spin–orbit coupling is left out, which can move the gradients at and beside Au. In our tests it moved some heavy elements' by next to nothing, and Bi's in Bi₂Se₃ by over half."], "caution": "Some of these results are doubtful; see the notes after them.", "values": {"sites": {"La": {"Vzz_1e21_V_per_m2": -2.59, "asymmetry": 0.0, "isotope": "139La", "quadrupole_coupling_size_MHz": 12.9, "highest_NQR_line_MHz": 2.76}, "Au1": {"Vzz_1e21_V_per_m2": 1.49, "asymmetry": 0.0, "Vzz_axis": "along c (towards a neighbouring Zn)", "isotope": "197Au", "quadrupole_coupling_size_MHz": 19.7, "highest_NQR_line_MHz": 9.86}, "Au2": {"Vzz_1e21_V_per_m2": 14.1, "asymmetry": 0.76, "Vzz_axis": "at right angles to c (towards a neighbouring La)", "isotope": "197Au", "quadrupole_coupling_size_MHz": 186, "highest_NQR_line_MHz": 102}, "Zn": {"Vzz_1e21_V_per_m2": -3.23, "asymmetry": 0.0, "isotope": "67Zn", "quadrupole_coupling_size_MHz": 9.52, "highest_NQR_line_MHz": 2.86}}}, "structure": {"cell": {"a": 7.16, "c": 5.345}, "sites": [["La", "2a", 0, 0, 0], ["Au", "2c", 0, 0.5, 0.25], ["Au", "8g", 0.3041, 0.3041, 0], ["Zn", "2d", 0, 0.5, 0.75]], "relaxed_in": "r²SCAN", "starting_structure": "a calculated one, made by putting other elements into a structure from the Materials Project or the Crystallography Open Database and relaxing it with the learned potential PET-OMat"}, "ground_state": {"method": "r²SCAN", "program": "dft", "energy_above_hull_meV_per_atom": 2, "magnetic_order": "none"}, "notes_on_the_results": {"notes": ["At Au1, a coarser mesh of k-points changes the gradient by 7%.", "By Löwdin's projections in the DFT code, Au1's d orbitals hold 9.76 electrons, and dxy + dx²−y² − (dxz + dyz)/2 − dz² is +0.01, with z along the axis of Vzz; Au2's d orbitals hold 9.71 electrons, and dxy + dx²−y² − (dxz + dyz)/2 − dz² is +0.03, with z along the axis of Vzz. These counts move charge from anions to cations, so they compare only between sites with like neighbours, and to about 0.03 electron. A positive imbalance makes Vzz more positive, but uneven p orbitals, which aren't counted, often outweigh it.", "The gradient at Au1 and Au2 is less sure than the known error says. Those of linear gold(I) were 11 to 38% too small, and those of square-planar gold(III) up to 1.9 mm/s off, most of all where the measured one is near zero.", "At La and Zn, a coarser mesh of k-points may change the gradient by up to a quarter, or by 0.04 × 10²¹ V/m² where it is small."]}, "run_times": {"this_property": ["r²SCAN single point with electric field gradients (7 atoms, 2,916 k-points): 2.8 min on 4 vCPUs (Intel Xeon).", "r²SCAN single point with electric field gradients on a coarser k-mesh as a check (7 atoms, 1,372 k-points): 95 s on 4 vCPUs (Intel Xeon).", "r²SCAN single point (7 atoms, 9×9×9 k-mesh): 34 s on 4 vCPUs (AMD EPYC).", "Together these used 20 vCPU-minutes."]}}